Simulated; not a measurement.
{"formula": "La2YSb3", "space_group": "C2/m", "property": "Mössbauer parameters", "of": {"nucleus": "121Sb"}, "method": {"name": "r²SCAN+rVV10", "program": "dft", "known_error": "In our tests its isomer shifts missed 16 measured ones by 0.5 mm/s on average, and its quadrupole couplings missed 83 measured ones of various elements, three of them Sb's, by 10% in the median."}, "notes": ["The parameters are for atoms at rest. Velocities are for the γ ray of 37.13 keV. The coupling is eQVzz, for the ground level's tabulated quadrupole moment Q of −543 mb (Stone, IAEA, INDC(NDS)-0833, 2021). A site's number counts its element's sites in the structure's order.", "The isomer shift is against InSb, from the density at the nucleus by a straight line that is fitted to the measured shifts of 16 sites. In our tests that line put InSb itself at +0.47 mm/s, and not at zero. How well it ranks similar crystals hasn't been tested.", "Spin–orbit coupling is left out, which can move the gradients at and beside Sb. In our tests it moved some heavy elements' by next to nothing, and Bi's in Bi₂Se₃ by over half."], "structure": {"cell": {"a": 7.862, "b": 13.616, "c": 7.857, "beta": 109.5}, "sites": [["La", "2a", 0, 0, 0], ["La", "2d", 0, 0.5, 0.5], ["La", "4g", 0, 0.3354, 0], ["Y", "4h", 0, 0.1675, 0.5], ["Sb", "4i", 0.239, 0, 0.7396], ["Sb", "8j", 0.2489, 0.1702, 0.2581]], "relaxed_in": "r²SCAN+rVV10", "starting_structure": "a calculated one from the Alexandria database"}, "values": {"sites": {"Sb1": {"isomer_shift_mm_per_s": 1.16, "quadrupole_coupling_mm_per_s": 1.2, "Vzz_1e21_V_per_m2": -2.74, "asymmetry": 0.11, "Vzz_axis": "towards a neighbouring La"}, "Sb2": {"isomer_shift_mm_per_s": 1.17, "quadrupole_coupling_mm_per_s": 1.14, "Vzz_1e21_V_per_m2": -2.59, "asymmetry": 0.1, "Vzz_axis": "towards a neighbouring La"}}, "mean_isomer_shift_mm_per_s": 1.17}, "ground_state": {"method": "r²SCAN+rVV10", "program": "dft", "energy_above_hull_meV_per_atom": 11, "magnetic_order": "none"}, "notes_on_the_results": {"notes": ["By Löwdin's projections, Sb1's valence shell holds 1.55 s and 3.95 p electrons, of which the p orbital along the axis of Vzz holds 1.31 electrons, and the two across it 1.32 each on average; Sb2's valence shell holds 1.55 s and 3.95 p electrons, of which the p orbital along the axis of Vzz holds 1.31 electrons, and the two across it 1.32 each on average. These counts move charge from anions to cations, so they compare only between sites with like neighbours, and to about 0.03 electron. In our tests an imbalance of under 0.2 electron followed the gradient poorly. In a few test crystals an s electron was worth about −19 mm/s of shift, and a p electron +1."]}, "run_times": {"this_property": ["r²SCAN+rVV10 single point with electric field gradients, 2 runs (12 atoms): 20 s (294 k-points) and 36 s (8×8×8 k-mesh) on 16 vCPUs (Intel Xeon).", "r²SCAN+rVV10 single point (12 atoms, 294 k-points): 27 s on 16 vCPUs (Intel Xeon).", "Together these used 22 vCPU-minutes."]}}